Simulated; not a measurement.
{"subject": "a clean grain boundary", "material": "Ag (fcc)", "boundary": "Σ35 (513)[11-2] symmetric tilt boundary", "method": "Plane-wave PAW DFT in our DFT code, at 0 K, without vibrations or spin–orbit coupling. The cell is a periodic bicrystal of 36 atoms, with two equivalent boundaries about 13 Å apart. r²SCAN relaxed its atoms (to 0.01 eV/Å, from a shaken start in place of the program's test for saddles) and its third vector, with the other two held at r²SCAN's bulk lattice. The boundary's energy is the bicrystal's excess over the perfect crystal, on the same k-points in the plane. The work of separation is the energy to part one boundary into two faces in the same repeat, so it has no plastic work and no larger reconstruction. The faces are as the cut leaves them, and may keep part of the boundary. r²SCAN relaxed the faces on a coarser mesh, and their energy is on the bicrystal's. The values in PBEsol and RPBE are single points on r²SCAN's structures, scaled evenly to each method's own bulk volume. The bicrystal's mesh has 134 k-points, a Gaussian smearing of 0.15 eV is extrapolated to none, and the smooth cutoff's middle is 450 eV in r²SCAN, 450 eV in PBEsol and 450 eV in RPBE. The search for lower electronic states was on for these energies.", "search": "Potentials only proposed the structures. 3,038 trials, many with annealing, varied the grains' slide and the boundary's number of atoms, in repeats of up to 3 coincidence cells. Most ran on the learned potential NEP89, and the learned potential PET-MAD ranked the best. The first two searches, which were independent, ended on the same energy. r²SCAN relaxed 3 candidates, and this is the lowest that ended soundly, or the simplest within 0.003 J/m² plus 0.7% of it. The cut is the weakest that the potential found among 15 flat and wavy ones.", "lab_check": "This sort missed its lab check, of clean boundaries in metals. The median of three of our higher-energy boundaries stood for a polycrystal. The energies were measured hot, and ours are at 0 K. Works of separation are unchecked.", "our_tests": "These are of samples from all our crystals. Of 62 boundaries searched again, about three times as long and from other seeds, 4 fell by 3 to 5% in energy and no other by over 1%. In 30, grains 1.7 times as thick changed the energy by 1.3% on average (at most 6.5%), and the excess volume by 0.03 Å (10% of its mean). Relaxing 13 again, with no symmetry and the program's own tolerances and test for saddles, left 12 within 0.5%, while one grain of the other transformed. On six, VASP's r²SCAN was within 3% of our DFT code's in the work of separation, and in the energy within 4%, or 0.003 J/m² for a twin of 0.02.", "geometry": {"relation": "The upper grain is the lower one turned by 180° about the boundary's normal.", "disorientation_deg": 34.0, "lower_grain's_directions": {"x": "[11-2]", "y": "[-5 13 4]"}, "r²SCAN_lattice_constants_A": [4.105, 4.105, 4.105], "in_series": ["symmetric tilt about [11-2], at 122.9° (the tilt angle, which is 0° on (1-10))"]}, "boundary_energy_J_m2": {"r²SCAN": 0.457, "PBEsol": 0.548, "RPBE": 0.358}, "work_of_separation_J_m2": {"r²SCAN": 1.74, "PBEsol": 1.9, "RPBE": 1.0}, "agreement": "The methods agree on the sign of the boundary's energy, and span 42% of r²SCAN's value. The methods agree on the sign of the work of separation, and span 52% of r²SCAN's value.", "r²SCAN_plain_faces": {"about": "r²SCAN relaxed the perfect crystal's slab, 14 Å thick or more and in its smallest repeat, at the flat cut on this plane that the potential found weakest. Where the grains' planes differ, it's the mean of their two slabs. The work to those faces is the work of that cleaving less the boundary's energy.", "work_of_cleaving_the_perfect_crystal_J_m2": 2.19, "work_of_separation_to_those_faces_J_m2": 1.74}, "r²SCAN_form": {"about": "A bond joins atoms within 3.5 Å. An atom is disturbed if its nearest shells, of twelve or more atoms, lie, as a root mean square, over a tenth of the shortest bond from their places in either grain. A hole's radius is the distance from its middle to the nearest nucleus. Counts are for one boundary.", "excess_volume_A3_per_A2": 0.29, "repeat_in_coincidence_cells": 1, "repeat's_area_A2": 24.9, "the_boundary's_plane_is": "a mirror", "disturbed_atoms_per_nm2": 24.1, "net_bonds_missing_per_nm2": 4.0, "bonds_cut_in_separation_per_nm2": 48.1, "shortest_distances_A": {"bicrystal": {"Ag–Ag": 2.7}, "bulk": {"Ag–Ag": 2.9}}, "roomiest_hole's_radius_A": {"bicrystal": 2.15, "bulk": 2.05}}, "r²SCAN_sites": {"about": "The 7 most disturbed of the boundary's unlike sites, and then the bulk's.", "columns": ["element", "height_over_the_boundary_A", "in_each_repeat", "bonds", "shortest_bond_A", "mean_bond_A", "voronoi_volume_A3", "bader_charge_e"], "rows": [["Ag", 0.0, 1, 10, 2.74, 2.84, 17.5, -0.03], ["Ag", 0.0, 1, 14, 2.83, 3.12, 20.0, 0.03], ["Ag", 1.35, 2, 11, 2.7, 2.87, 17.3, -0.02], ["Ag", 1.71, 2, 12, 2.81, 3.0, 18.9, 0.02], ["Ag", 2.67, 2, 12, 2.74, 2.92, 17.3, -0.01], ["Ag", 3.19, 2, 12, 2.79, 2.94, 17.9, 0.01], ["Ag", 4.02, 2, 12, 2.79, 2.9, 17.2, 0.0], ["Ag", "bulk", null, 12, 2.9, 2.9, 17.3, 0.0]]}, "r²SCAN_structure": {"about": "The relaxed bicrystal, in Cartesian Å. One boundary lies at z = 12.78, and the other at about 0.", "cell": [[5.028, 0.0, 0.0], [-0.838, 4.957, 0.0], [0.0, 0.0, 25.562]], "atoms": ["Ag 2.73 0.76 0.00", "Ag 0.13 2.21 0.00", "Ag -0.52 4.65 1.35", "Ag 2.08 3.29 1.71", "Ag 4.55 2.08 2.67", "Ag 2.11 0.78 3.19", "Ag 3.73 4.47 4.02", "Ag 1.27 3.19 4.61", "Ag 3.75 1.91 5.39", "Ag 1.27 0.64 6.01", "Ag 2.92 4.32 6.78", "Ag 0.44 3.04 7.39", "Ag 2.92 1.77 8.17", "Ag 0.46 0.49 8.76", "Ag 2.08 4.18 9.59", "Ag -0.36 2.88 10.11", "Ag 2.11 1.67 11.07", "Ag 4.71 0.30 11.43", "Ag 1.46 4.19 12.78", "Ag 4.06 2.74 12.78", "Ag 4.71 0.30 14.13", "Ag 2.11 1.67 14.49", "Ag -0.36 2.88 15.45", "Ag 2.08 4.18 15.97", "Ag 0.46 0.49 16.80", "Ag 2.92 1.77 17.39", "Ag 0.44 3.04 18.17", "Ag 2.92 4.32 18.79", "Ag 1.27 0.64 19.56", "Ag 3.75 1.91 20.17", "Ag 1.27 3.19 20.95", "Ag 3.73 4.47 21.54", "Ag 2.11 0.78 22.37", "Ag 4.55 2.08 22.89", "Ag 2.08 3.29 23.85", "Ag -0.52 4.65 24.21"]}, "run_times": ["search for the boundary's low forms, on the learned potential NEP89 (in LAMMPS) and the learned potential PET-MAD, 2 runs: 409 to 551 s each on 16 vCPUs (AMD EPYC, Intel Xeon).", "r²SCAN relaxation of the bulk, in our DFT code (1 atoms): 17 s on 16 vCPUs (AMD EPYC).", "r²SCAN relaxation of one form of the boundary, with single points of it and of the perfect crystal, in our DFT code, 3 runs (36 to 38 atoms): 201 to 429 s each on 16 vCPUs (AMD EPYC 9755, Intel Xeon).", "r²SCAN single points of the bicrystal and the perfect crystal, in our DFT code (36 atoms): 535 s on 16 vCPUs (Intel Xeon 6975P-C).", "search for the weakest cut, on the learned potential PET-MAD (36 atoms): 71 s on 16 vCPUs (AMD EPYC).", "r²SCAN relaxation and single point of the cleaved cell, in our DFT code (36 atoms): 339 s on 16 vCPUs (AMD EPYC).", "PBEsol relaxation of the bulk, in our DFT code (1 atoms): 20 s on 16 vCPUs (AMD EPYC).", "PBEsol single points of the bicrystal and the perfect crystal, in our DFT code (36 atoms): 241 s on 16 vCPUs (AMD EPYC 9755).", "PBEsol single point of the cleaved cell, in our DFT code (36 atoms): 199 s on 16 vCPUs (Intel Xeon).", "RPBE relaxation of the bulk, in our DFT code (1 atoms): 13 s on 16 vCPUs (AMD EPYC).", "RPBE single points of the bicrystal and the perfect crystal, in our DFT code (36 atoms): 109 s on 16 vCPUs (AMD EPYC).", "RPBE single point of the cleaved cell, in our DFT code (36 atoms): 291 s on 16 vCPUs (Intel Xeon).", "search for the perfect crystal's weakest flat cut, on the learned potential PET-MAD (21 atoms): 21 s on 8 vCPUs (AMD EPYC).", "r²SCAN relaxation and single point of the cleaved cell, in our DFT code (21 atoms): 242 s on 8 vCPUs (AMD EPYC)."]}